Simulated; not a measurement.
{"formula": "Bi2Ir2O7", "space_group": "Fd-3m", "property": "dilute substitutional solute", "of": {"solute": "Au"}, "method": {"name": "r²SCAN supercell, relaxed in a fixed cell and corrected for its strain", "program": "dft", "known_error": "In pure non-magnetic metals, plain r²SCAN missed 22 measured heats of solution by 0.13 eV on average and up to 0.5, 32 changes of volume by 0.6 Å³ and up to 3.8, with transition metals' the worst, and 18 bindings with a vacancy by 0.07 eV and up to 0.2, and all three heats at saturation were 0.3 to 0.7 eV too high; no compound was checked."}, "notes": ["One atom of Au took the place of one of Bi or Ir or O in a supercell of 88 atoms that repeats every 10.3 Å, and the atoms were relaxed in the fixed cell. Each of four unlike sites was calculated.", "An element's sites are numbered in the order in which the structure lists them.", "The values leave out spin–orbit coupling."], "values": {"replaces": "Bi", "heat_of_solution_from_its_element_eV": 0.74, "chemical_potential_of_the_replaced_atom_for_that_heat_from_its_element_eV": -1.61, "heat_of_solution_at_saturation_eV": 0.74, "change_of_volume_Å3_per_solute_atom": -3.8}, "structure": {"origin_choice": 2, "cell": {"a": 10.333}, "sites": [["Bi", "16c", 0, 0, 0], ["Ir", "16d", 0.5, 0.5, 0.5], ["O", "8a", 0.125, 0.125, 0.125], ["O", "48f", 0.4191, 0.125, 0.125]], "relaxed_in": "r²SCAN", "starting_structure": "a calculated one from the Materials Project"}, "ground_state": {"method": "r²SCAN", "program": "dft", "energy_above_hull_meV_per_atom": 0, "magnetic_order": "none"}, "notes_on_the_results": {"notes": ["Its heat of solution on Bi is 0.74 eV, counted from fcc Au (space group Fm-3m). That is for the growth of the host that favours the solute most, with a chemical potential, counted from the element at 0 K, of −1.61 eV for Bi, in equilibrium with O₂ gas at 1000 K and 1 bar and solid IrO₂ from the Materials Project. The heat would be 2.68 eV on Ir, 4.25 eV on O2 and 4.82 eV on O1, in the growth that favours each. So those differences needn't be site preferences. The Au prefers the site of Bi to that of Ir by 1.99 eV where the host is grown poorest in Bi, the site of Bi to that of Ir by 1.89 eV where it is poorest in Ir, and the site of Bi to that of Ir by 2.06 eV where it is poorest in O. None of the compounds of Au that were calculated would form first in that growth, so the heat at saturation is the same. The higher the heat at saturation, the less dissolves.", "With the Au on Bi, relaxing moves the nearest atoms: 8 O by between 0.25 Å inwards and 0.16 Å outwards. The Au stays on the site, and as nearest neighbours has 8 O at 1.98 to 2.68 Å. By the cell's stress and the host's bulk modulus, each atom of Au would shrink the crystal by 3.8 Å³, or 30% of a mean atom's volume. This state has no moments, and no run started with one on the solute.", "On Ir the Au would change the volume by +6.0 Å³, and has 6 O at 2.10 Å. On O2 it would change the volume by +20.6 Å³, and has 2 Ir at 2.40 Å, 2 O at 2.61 Å and 2 Bi at 2.65 to 2.84 Å. On O1 it would change the volume by +15.0 Å³, ends 1.87 Å off the site, and has 6 O at 2.49 to 2.59 Å, 3 Bi at 2.66 Å and 3 Ir at 2.94 Å.", "No site between the atoms was calculated. Each cell was relaxed again after the Au had been pushed 0.3 Å off its place, so that no symmetry could hold it. That lowered the cell's energy by 0.02 eV for the lone Au on O2 and 2.01 eV for the lone Au on O1, and the results above are for those forms. A lower form may still have been missed. Zero-point motion and the entropy of vibrations are left out."]}, "run_times": {"this_property": ["Choice of a supercell: 1 s on 16 vCPUs (AMD EPYC).", "r²SCAN single point (22 atoms, 8×8×8 k-mesh): 7 s on 16 vCPUs (AMD EPYC).", "r²SCAN single point, 14 runs: from 7 s (22 atoms, 8×8×8 k-mesh) to 6.7 min (88 atoms, 128 k-points) on 16 vCPUs, summing to 30 min.", "r²SCAN relaxation in a fixed cell, 14 runs (88 atoms, 3×3×3 k-mesh): from 26 s (4 steps) to 6.0 min (19 steps) on 16 vCPUs (AMD EPYC), summing to 28 min.", "Together these used 15 vCPU-hours.", "Its runs, timed or not, include those on the perfect crystal, but not any shared ones behind its elements' energies and its competing phases."]}}